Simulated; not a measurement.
{"material": "amorphous SiO₂/largely crystalline HfO₂ with an oxide layer of 50% La and 50% Pm", "family": "dipole layers between amorphous silica and largely crystalline hafnia", "design": {"dopant": "La", "codopant": "Pm", "share": 50}, "added_cations_1e14_per_cm2": {"La": 3.63, "Pm": 3.63}, "method": "Learned potentials made this structure. NEP89 quenched the two films, and PET-MAD relaxed them, and then, with every mass set to 25 u, melted the middle of the stack at 5000 K, held it at 3200 K for 4.5 ps, cooled it to 1400 K in 9 ps and then to 100 K, and relaxed it. r²SCAN in our DFT code at 500 eV (PAW, Γ point, dipole correction) then relaxed it for up to 12 steps, towards 0.12 eV/Å. Atoms tagged 0 stayed where the potentials put them, and those tagged 2 moved as one body. The undoped stacks' and crystalline oxides' values were calculated beforehand in our DFT code, with the same PAW files. A threshold shift is the vacuum step of a blank, which is the same stack with a layer of HfO₂, less this stack's. The learned potential is poor for open 4f shells, so it melted La in place of Pm, and only the DFT relaxation tells the two apart. There Pm is trivalent, with its 4f electrons held in the core, so their levels are left out of the gap.", "check_against_measurements": "This method missed its check: for six elements, differences between mean shifts were 0.32 V off, where 0.25 was allowed and predicting no change gives 0.44. That supports a large change's direction, and not its size. The other quantities are unchecked. No measured shift was compared for Pm.", "limits": "There is no silicon channel, gate metal or fixed charge, and the layer was put at the interface by hand. The potentials have no explicit long-range electrostatics. PET-MAD's energies favour large dipoles more than r²SCAN's do, so it probably exaggerates differences between layers. The slab's free faces can set its gap. The melt's height is fixed by an assumed volume for each oxide, which the added thickness mostly repeats.", "note": "This is one small glass. Its step scatters from glass to glass by 0.6 to 1.2 V, depending on the layer, so only the mean of many is a prediction. A state's shares are as our DFT code divides it among the atoms, and another division would give other shares.", "caution": "Some of these results are doubtful; see the notes after them.", "zero_of_the_shifts": "The blank only adds HfO₂ to HfO₂, which should shift nothing, yet its vacuum step lies 0.26 ± 0.05 V from that of the stack with no layer, for an unknown cause. So the zero of these shifts is unsure by about that much, and those from the blank were mostly more negative than the measured ones.", "threshold_shift_of_all_cells_V": {"mean": -0.675, "standard_error": 0.064, "cells": 128, "mean_from_the_stack_with_no_layer": -0.411}, "r2SCAN": {"vacuum_step_hafnia_less_silica_eV": -0.311, "slab_gap_eV": 4.198, "highest_filled_state_shares": {"Si": 0.0, "O": 0.96, "Hf": 0.04, "Pm": 0.0, "La": 0.0}, "lowest_empty_state_shares": {"Si": 0.08, "O": 0.57, "Hf": 0.1, "Pm": 0.04, "La": 0.21}, "threshold_shift_V": -1.304, "largest_force_left_eV_per_angstrom": 0.489, "dopants": {"La": {"effective_coordination_number": 4.71, "oxygen_bond_angstrom": 2.393, "share_of_its_oxygens_on_Si": 0.38, "share_of_its_oxygens_on_Hf": 0.62}, "Pm": {"effective_coordination_number": 5.78, "oxygen_bond_angstrom": 2.399, "share_of_its_oxygens_on_Si": 0.25, "share_of_its_oxygens_on_Hf": 0.8}}, "Si_O_Si_bridges": 44, "oxygens_on_one_Si": 8, "O_O_bonds": 0}, "structure_from_the_learned_potentials": {"cell_angstrom": [10.5, 10.5, 29.0], "elements": "Si O Si O O O O O O Si O O O O Si Si O Si O Si O O O O Si O Si Si O O Si O O Si Si Si O O O Si O Si O O O Si Si Si Si O O O O O O O O O O O Si Si O O Si O O Si O O O O Hf O O O O O O O O O O O Hf Hf Hf O Hf O O O O O Hf Hf O O Hf O Hf O O O Hf O O O O Hf Hf O O Hf O O O O Hf Hf O O Hf Hf O O Hf O O Hf O O O Hf Hf O O O Hf O Hf O Hf O Pm Pm O La O O La O O O O La Pm O Pm La O O O O", "tags": "11101010110010101110000110000110000010011010110111100110111000100001110011112122211211121222111221212222121122212221211121121112211112211221222211111111111111111111", "positions_angstrom": [[4.58, 10.2, 12.477], [10.339, 1.051, 10.138], [2.319, 8.69, 11.211], [9.895, 1.526, 5.995], [10.213, 3.782, 12.13], [2.95, 8.216, 5.273], [4.385, 10.398, 14.032], [3.954, 6.67, 8.698], [8.953, 10.058, 11.88], [10.403, 0.25, 11.554], [7.539, 0.433, 5.227], [5.524, 9.154, 5.198], [1.583, 7.245, 11.441], [8.316, 4.594, 7.639], [7.515, 9.611, 11.264], [4.426, 3.384, 8.521], [3.972, 0.849, 11.492], [7.248, 4.729, 8.831], [2.037, 2.316, 10.272], [0.412, 2.685, 6.538], [1.203, 8.597, 7.184], [1.874, 0.763, 8.163], [1.94, 2.366, 6.122], [7.014, 6.283, 9.254], [6.338, 7.084, 10.487], [10.326, 4.081, 5.973], [7.068, 9.426, 5.668], [8.041, 10.284, 8.268], [0.317, 2.795, 8.167], [5.468, 8.321, 9.857], [3.392, 2.332, 11.134], [9.375, 7.399, 7.219], [2.1, 6.208, 6.767], [9.219, 7.242, 5.601], [4.06, 9.236, 5.928], [2.875, 1.327, 6.973], [9.651, 0.301, 15.208], [3.12, 4.274, 8.193], [8.546, 5.795, 5.276], [0.548, 0.307, 14.372], [6.189, 10.067, 12.102], [1.636, 7.568, 5.995], [7.478, 7.972, 11.328], [5.764, 4.244, 8.168], [7.9, 4.046, 10.225], [9.038, 4.63, 11.452], [8.265, 1.59, 6.104], [4.167, 8.246, 8.914], [0.532, 6.726, 10.28], [4.541, 3.018, 10.134], [7.523, 10.204, 9.771], [0.289, 7.352, 5.068], [3.415, 0.221, 5.929], [9.74, 5.946, 10.774], [2.905, 8.852, 9.714], [9.588, 9.929, 7.932], [1.216, 9.348, 14.353], [6.547, 2.219, 15.035], [0.288, 1.06, 12.906], [7.849, 1.303, 7.682], [10.303, 8.498, 7.982], [2.657, 5.803, 8.242], [1.422, 5.853, 9.27], [7.112, 9.356, 7.3], [8.732, 4.411, 6.095], [4.313, 8.902, 7.479], [8.168, 8.371, 5.067], [0.991, 1.715, 9.183], [1.175, 9.777, 11.407], [10.489, 8.058, 9.52], [4.19, 2.051, 7.618], [7.878, 3.098, 5.602], [5.912, 8.146, 20.004], [4.452, 5.637, 20.278], [0.26, 2.577, 18.807], [3.86, 3.366, 15.664], [0.69, 4.316, 23.932], [5.995, 5.014, 14.417], [4.191, 4.316, 23.932], [0.69, 9.565, 23.933], [9.442, 1.906, 21.923], [3.972, 0.906, 20.192], [1.491, 1.484, 15.078], [7.691, 9.564, 23.932], [5.765, 8.651, 16.953], [2.75, 4.812, 16.805], [6.055, 5.05, 19.015], [4.192, 9.564, 23.932], [2.608, 6.253, 19.674], [5.942, 9.882, 22.113], [5.939, 1.909, 21.923], [9.442, 9.881, 22.112], [7.338, 9.583, 16.176], [5.37, 7.632, 15.289], [5.872, 3.914, 16.009], [2.44, 8.414, 23.503], [4.188, 7.124, 23.87], [3.896, 9.356, 16.756], [9.442, 3.165, 23.505], [9.391, 6.66, 17.888], [4.192, 5.749, 22.402], [7.693, 4.315, 23.933], [7.694, 7.123, 23.873], [4.192, 1.875, 23.88], [9.378, 7.13, 19.797], [2.441, 4.634, 22.114], [9.06, 7.162, 14.976], [2.42, 5.698, 14.984], [9.442, 4.629, 22.11], [5.942, 3.164, 23.506], [9.442, 8.414, 23.504], [7.66, 0.726, 20.313], [0.691, 7.123, 23.877], [4.193, 0.502, 22.407], [2.435, 7.16, 21.919], [2.483, 4.239, 19.014], [0.692, 1.874, 23.878], [5.717, 9.738, 18.851], [7.76, 1.114, 16.256], [0.442, 1.513, 17.024], [2.443, 1.912, 21.924], [7.258, 4.486, 17.372], [9.408, 10.341, 19.738], [2.441, 3.166, 23.507], [0.812, 0.566, 20.28], [0.634, 5.99, 20.252], [2.064, 2.387, 19.701], [5.942, 4.632, 22.114], [5.942, 7.157, 21.921], [5.88, 1.29, 19.542], [7.668, 5.847, 20.179], [0.07, 8.705, 19.321], [9.156, 0.37, 17.864], [7.692, 0.499, 22.405], [0.691, 5.751, 22.403], [6.127, 1.471, 17.467], [4.718, 4.943, 17.428], [7.691, 1.873, 23.875], [0.693, 0.502, 22.406], [3.836, 8.043, 19.823], [7.694, 5.748, 22.403], [9.444, 7.157, 21.921], [5.941, 8.414, 23.503], [2.442, 9.886, 22.115], [3.929, 1.116, 15.939], [9.804, 8.588, 16.521], [2.348, 6.639, 17.745], [5.87, 4.05, 12.399], [6.122, 7.18, 18.298], [2.521, 1.56, 17.968], [7.286, 7.018, 13.912], [8.019, 8.659, 19.976], [9.177, 2.531, 16.452], [1.088, 10.102, 17.102], [7.957, 5.053, 12.571], [1.37, 3.714, 13.888], [3.104, 7.962, 14.866], [5.915, 3.225, 19.534], [2.494, 9.655, 18.92], [9.578, 4.395, 17.77], [3.334, 3.232, 12.462], [5.577, 6.14, 11.526], [1.062, 3.739, 16.406], [3.608, 8.842, 12.219]]}, "structure_after_r2SCAN": {"cell_angstrom": [10.5, 10.5, 29.0], "elements": "Si O Si O O O O O O Si O O O O Si Si O Si O Si O O O O Si O Si Si O O Si O O Si Si Si O O O Si O Si O O O Si Si Si Si O O O O O O O O O O O Si Si O O Si O O Si O O O O Hf O O O O O O O O O O O Hf Hf Hf O Hf O O O O O Hf Hf O O Hf O Hf O O O Hf O O O O Hf Hf O O Hf O O O O Hf Hf O O Hf Hf O O Hf O O Hf O O O Hf Hf O O O Hf O Hf O Hf O Pm Pm O La O O La O O O O La Pm O Pm La O O O O", "tags": "11101010110010101110000110000110000010011010110111100110111000100001110011112122211211121222111221212222121122212221211121121112211112211221222211111111111111111111", "positions_angstrom": [[4.516, 10.29, 12.444], [10.318, 0.967, 10.014], [2.299, 8.682, 11.229], [9.895, 1.526, 5.995], [10.212, 3.915, 11.995], [2.95, 8.216, 5.273], [4.24, 10.774, 13.92], [3.954, 6.67, 8.698], [8.902, 10.075, 11.848], [10.355, 0.224, 11.452], [7.539, 0.433, 5.227], [5.524, 9.154, 5.198], [1.577, 7.218, 11.434], [8.316, 4.594, 7.639], [7.457, 9.63, 11.244], [4.426, 3.384, 8.521], [3.946, 0.818, 11.318], [7.232, 4.749, 8.825], [2.002, 2.34, 10.267], [0.412, 2.685, 6.538], [1.203, 8.597, 7.184], [1.874, 0.763, 8.163], [1.94, 2.366, 6.122], [6.992, 6.31, 9.225], [6.314, 7.086, 10.481], [10.326, 4.081, 5.973], [7.068, 9.426, 5.668], [8.041, 10.284, 8.268], [0.317, 2.795, 8.167], [5.459, 8.336, 9.849], [3.388, 2.332, 11.092], [9.375, 7.399, 7.219], [2.1, 6.208, 6.767], [9.219, 7.242, 5.601], [4.06, 9.236, 5.928], [2.875, 1.327, 6.973], [9.399, 0.842, 14.853], [3.12, 4.274, 8.193], [8.546, 5.795, 5.276], [0.37, 0.759, 14.184], [6.136, 10.067, 12.124], [1.636, 7.568, 5.995], [7.454, 7.998, 11.303], [5.764, 4.244, 8.168], [7.884, 4.094, 10.218], [8.977, 4.741, 11.409], [8.265, 1.59, 6.104], [4.159, 8.249, 8.92], [0.517, 6.748, 10.255], [4.529, 3.035, 10.116], [7.474, 10.23, 9.755], [0.289, 7.352, 5.068], [3.415, 0.221, 5.929], [9.671, 6.048, 10.704], [2.896, 8.838, 9.736], [9.588, 9.929, 7.932], [0.97, 9.782, 14.41], [6.388, 2.694, 14.544], [0.245, 1.227, 12.632], [7.849, 1.303, 7.682], [10.303, 8.498, 7.982], [2.657, 5.803, 8.242], [1.406, 5.861, 9.254], [7.112, 9.356, 7.3], [8.732, 4.411, 6.095], [4.313, 8.902, 7.479], [8.168, 8.371, 5.067], [0.988, 1.713, 9.171], [1.113, 9.723, 11.425], [10.515, 8.101, 9.514], [4.19, 2.051, 7.618], [7.878, 3.098, 5.602], [5.595, 9.012, 19.652], [4.167, 6.528, 19.908], [-0.027, 3.578, 18.358], [3.713, 3.819, 15.556], [0.402, 5.224, 23.574], [5.912, 5.34, 14.419], [3.904, 5.224, 23.574], [0.403, 10.473, 23.574], [9.155, 2.815, 21.565], [3.711, 1.661, 19.869], [1.272, 2.02, 14.77], [7.403, 10.472, 23.574], [5.552, 9.372, 16.614], [2.642, 5.38, 16.501], [5.817, 5.869, 18.753], [3.905, 10.473, 23.574], [2.349, 7.127, 19.216], [5.654, 10.79, 21.754], [5.652, 2.817, 21.565], [9.155, 10.79, 21.754], [7.253, 10.147, 15.904], [5.162, 8.218, 15.069], [5.682, 4.253, 16.054], [2.153, 9.322, 23.145], [3.9, 8.033, 23.512], [3.642, 10.03, 16.567], [9.154, 4.073, 23.147], [9.115, 7.535, 17.599], [3.904, 6.658, 22.044], [7.406, 5.223, 23.575], [7.406, 8.031, 23.515], [3.905, 2.783, 23.521], [9.125, 7.96, 19.485], [2.153, 5.542, 21.756], [8.952, 7.376, 15.019], [2.39, 6.201, 14.653], [9.154, 5.537, 21.752], [5.654, 4.072, 23.148], [9.154, 9.322, 23.146], [7.383, 1.624, 19.949], [0.404, 8.031, 23.518], [3.905, 1.411, 22.049], [2.148, 8.068, 21.561], [2.247, 5.092, 18.621], [0.404, 2.782, 23.52], [5.509, 10.584, 18.471], [7.619, 1.7, 15.807], [0.164, 2.33, 16.742], [2.156, 2.82, 21.566], [7.086, 5.19, 17.232], [9.088, 11.15, 19.392], [2.154, 4.074, 23.149], [0.498, 1.499, 19.898], [0.416, 6.89, 19.888], [1.707, 3.282, 19.351], [5.655, 5.54, 21.756], [5.655, 8.066, 21.562], [5.59, 2.096, 19.168], [7.368, 6.741, 19.886], [-0.17, 9.556, 19.022], [8.901, 1.194, 17.518], [7.405, 1.408, 22.047], [0.403, 6.66, 22.045], [5.972, 2.307, 17.04], [4.573, 5.707, 17.055], [7.404, 2.781, 23.516], [0.405, 1.41, 22.048], [3.51, 8.904, 19.378], [7.406, 6.657, 22.045], [9.157, 8.065, 21.563], [5.654, 9.323, 23.144], [2.155, 10.794, 21.757], [3.414, 1.591, 15.599], [9.575, 9.298, 16.215], [2.162, 7.362, 17.202], [5.917, 4.029, 12.592], [5.836, 7.962, 17.996], [2.244, 2.36, 17.694], [7.131, 7.216, 13.884], [7.749, 9.506, 19.614], [8.939, 3.226, 15.912], [0.831, 10.912, 16.852], [7.968, 5.186, 12.577], [1.414, 4.241, 13.556], [2.863, 8.418, 14.952], [5.361, 4.013, 19.025], [2.146, 10.58, 18.707], [9.378, 5.396, 16.835], [3.358, 3.195, 12.444], [5.562, 6.162, 11.521], [0.927, 4.334, 15.939], [3.533, 8.917, 12.293]]}, "notes_on_the_results": {"known_limit": "Where our DFT code holds a lanthanide's 4f shell in the core, it uses pslibrary's PAW files with an added f projector. That projector was set by agreement with VASP, so a repeat in VASP isn't wholly independent. "}, "run_times": ["melt and quench of 2 cells with the learned potential PET-MAD, 64 runs (164 atoms): 2,078 to 4,706 s each on 4 vCPUs (AMD EPYC, Intel Xeon).", "r²SCAN relaxation in our DFT code, 128 runs (164 atoms): 149 to 1,070 s each on 16 vCPUs (AMD EPYC, Intel Xeon).", "HSE06 single point in our DFT code, 4 runs (164 atoms): 526 to 915 s each on 16 vCPUs (AMD EPYC, Intel Xeon)."]}